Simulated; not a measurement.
{"formula": "Ba2Pd3AgIn4", "space_group": "P-4m2", "property": "orbital make-up of the electronic states", "method": {"name": "r²SCAN, with Löwdin's projections of the states", "program": "our DFT code", "known_error": "In our tests on 61 crystals, our DFT code and VASP agreed within 0.05 eV on a centre and 1 point on a share nine times in ten, but another choice of orbitals often changes a share by 10 to 60% of itself, and typically moves a centre by 0.1 eV, or by 0.3 for an early metal's d and 0.7 for a metal's p."}, "notes": ["Our DFT code projects the states on free atoms' orbitals, made orthogonal by Löwdin's method, and our own script averages over energy, so counts and shares are approximate.", "A shell's centre is the mean energy of the middle 80% of its filled states, over all its element's atoms, and its marks are the means around their 10% and 90% points. Its count includes its share of the bonds, so a formally empty shell has one too.", "Energies are from the Fermi level, and states are counted down to −12 eV, or −17 for Ba 5p, In 5s and In 5p. A shell may have gaps between its marks, so its centre is a mean and needn't be a level. Weight in a distant band can pull a mark far out, and the centre too.", "Densities of states are of both spins, and are converged to about 5%, except beside narrow peaks and in dips. Those at the Fermi level are averaged over about 0.1 eV, so beside a steep edge they take in its tail.", "The rest of the states lies in shells that aren't named, such as most elements' outer s, or in no orbital, as between the atoms. Most metals' empty p shells aren't projected on, so their neighbours' counts and shares take in part of that weight.", "The empty d shell of Ba is projected on for the shares, and not for the counts.", "The d shell of Ba is wide enough to take in part of the neighbours' states, so its weight at the Fermi level can be too high.", "These states are calculated without spin–orbit coupling, which would split Ba 5p and In 5p."], "structure": {"cell": {"a": 4.899, "c": 10.514}, "sites": [["Ba", "2g", 0, 0.5, 0.2414], ["Pd", "1a", 0, 0, 0], ["Pd", "2g", 0, 0.5, 0.6203], ["Ag", "1b", 0.5, 0.5, 0], ["In", "1c", 0.5, 0.5, 0.5], ["In", "1d", 0, 0, 0.5], ["In", "2g", 0, 0.5, 0.8777]], "relaxed_in": "r²SCAN", "starting_structure": "a calculated one from the Alexandria database"}, "values": {"filled_shells": {"Ba 5p": {"electrons_per_atom": 6.0, "centre_eV": -13.72, "lower_mark_eV": -13.8, "upper_mark_eV": -13.2}, "Pd 4d": {"electrons_per_atom": 9.4, "centre_eV": -2.87, "lower_mark_eV": -3.8, "upper_mark_eV": -2.0}, "Ag 4d": {"electrons_per_atom": 9.8, "centre_eV": -5.22, "lower_mark_eV": -6.0, "upper_mark_eV": -4.5}, "In 5s": {"electrons_per_atom": 1.4, "centre_eV": -5.47, "lower_mark_eV": -7.1, "upper_mark_eV": -1.4}, "In 5p": {"electrons_per_atom": 2.2, "centre_eV": -2.29, "lower_mark_eV": -6.2, "upper_mark_eV": -0.3}}, "states_at_the_fermi_level_per_eV_per_atom": 0.54, "mean_states_per_eV_per_atom_in_ranges_from_the_fermi_level": {"−1.5 to 0 eV": 0.45, "−0.3 to 0 eV": 0.53, "0 to 0.3 eV": 0.56, "0 to 1.5 eV": 0.51}, "shares_at_the_fermi_level_percent": {"In 5p": 54, "Ba 5d": 22, "Pd 4d": 10, "In 5s": 5, "Ag 4d": 1, "the rest": 8}, "states_at_the_fermi_level_per_eV_per_atom_of_its_element": {"Ba 5d": 0.6, "Pd 4d": 0.18, "Ag 4d": 0.053, "In 5s": 0.065, "In 5p": 0.73}}, "ground_state": {"method": "r²SCAN", "program": "our DFT code", "energy_above_hull_meV_per_atom": 28, "magnetic_order": "none"}, "notes_on_the_results": {"notes": ["Within 1.5 eV of the Fermi level the density of states, per eV and atom and averaged over about 0.1 eV, is highest (0.61) at +0.35 eV. Within 1.5 eV of the Fermi level it is lowest (0.36) at −0.85 eV."]}, "run_times": {"this_property": ["Our DFT code, r²SCAN single point with density of states, 2 runs (10 atoms, 196 k-points, 1,372-point k-mesh for the density of states): 38 s each on 16 vCPUs (AMD EPYC).", "Of these, the runs added for the analysis of the shells (methods run: r²SCAN) used 10 vCPU-minutes.", "Of these, the runs added for the analysis of the Fermi level (methods run: r²SCAN) used 10 vCPU-minutes.", "A calculation may also rest on runs that weren't added for it."]}}